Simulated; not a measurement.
{"formula": "Ta2Pd3Se8", "space_group": "Pbam", "property": "point defect", "of": {"defect": "interstitial H"}, "method": {"name": "r²SCAN supercell at one k-point, searched from several starting structures in PBEsol, corrected for its size, and set against HSE06's band edges", "program": "VASP 6.6.1, with our DFT code for the band edges and the permittivity, and pydefect 0.10.1 for the correction"}, "notes": ["Charges from +1 to −1 were calculated, in a supercell of 78 atoms whose images lie 10.7 Å apart. There, at one mean-value k-point, away from Γ, VASP relaxed 13 defect structures with PBEsol, and then, with r²SCAN, the best at each charge that the defect held. A relaxation stops, often at its first step in the second functional, once it is predicted to gain under 4 meV more in the first or 8 meV in the second, and that gain is counted. One that runs out of steps may have up to 50 meV left. The size correction (after Kumagai and Oba) uses a static permittivity of 11.5 to 17.7 by axis.", "This method has missed carriers that trap themselves on low-spin Co in its oxides, so it may miss one on Pd here, and a level near a band edge may in truth be deeper.", "H₂ is taken as no richer than at 1000 K and 1 bar, and all else is at 0 K.", "Only its likeliest places were calculated, so a lower one may have been missed. Only the nearest neighbours are listed, so longer bonds may be left out."], "caution": "Some of these results are doubtful; see the notes after them.", "structure": {"cell": {"a": 11.053, "b": 15.456, "c": 3.583}, "sites": [["Pd", "2a", 0, 0, 0], ["Pd", "4g", 0.1406, 0.2782, 0], ["Ta", "4h", 0.2007, 0.8769, 0.5], ["Se", "4g", 0.0322, 0.8434, 0], ["Se", "4g", 0.2223, 0.9996, 0], ["Se", "4h", 0.0679, 0.3759, 0.5], ["Se", "4h", 0.2334, 0.7134, 0.5]], "relaxed_in": "r²SCAN", "starting_structure": "a calculated one from the Materials Project"}, "values": {"host_band_gap_eV": 1.24, "stable_charges": [1], "further_charges_may_be_stable": true, "transition_levels": [], "formation_energy_with_fermi_level_at_valence_band_top_eV": {"+1": 0.6}, "formation_energy_with_fermi_level_in_mid_gap_eV": 1.21, "growth_for_these_energies": {"favours_the_defect": "most", "chemical_potentials_from_elements_at_0_K_eV": {"H": -0.71}, "in_equilibrium_with": ["H₂ gas at 1000 K and 1 bar"]}}, "ground_state": {"method": "r²SCAN", "program": "our DFT code", "energy_above_hull_meV_per_atom": 0, "magnetic_order": "none"}, "notes_on_the_results": {"notes": ["Aligned by the mean electrostatic potential, HSE06's valence-band top lies 0.27 eV below r²SCAN's, and its conduction-band bottom 0.18 eV above r²SCAN's, whose gap is 0.79 eV with the supercell's settings. These values leave out spin–orbit coupling, which narrows the ground state's gap by 0.02 eV. Unless it is said below, a deep level stays put while those edges move, so its depth changes by that edge's shift.", "At a charge of +1, it has 2 Pd at 1.70 Å. At a charge of −1, it has 2 Pd at 1.89 Å and 1 Ta at 2.00 Å.", "At a charge of −1 the defect can capture a hole from the valence-band top, which frees 1.00 eV. Its luminescence isn't settled, since its level (0/−1) turns on whether one of its orbitals moves with a band edge, which is in doubt, so these numbers are only for information. The atoms then move, by 3.4 amu^½ Å in mass-weighted distance, and give 0.19 eV to phonons, so the emission peaks at 0.81 eV. By the forces that set off that motion, the phonons' mean energy is 62 meV, and so the Huang–Rhys factor is 3.1. That makes the band 0.26 eV wide at half its height in the cold, and 0.28 eV at 300 K. The two states' parabolas cross 0.85 eV up, which is the classical barrier to capture without light. Any error in HSE06's gap passes into these energies. This capture is at the level (0/−1), 1.00 eV above the valence-band top and 0.24 eV below the conduction-band bottom. That isn't among the levels above, since the state at a charge of 0 misses being stable by 0.09 eV where it comes nearest. In that state, with one unpaired electron and 62% of the atoms' spin on two Pd and five Ta, it has 2 Pd at 1.74 Å.", "The energy at a charge of −1 turns on whether one of its orbitals shifts with a band edge from r²SCAN to HSE06, so neither that nor its levels are settled. Whether a charge more negative than +1 is stable isn't known, since that turns on an energy that this method can't give.", "These numbers aren't settled, and are only for information. With the Fermi level at the valence-band top, the formation energy came out at 1.77 eV at a charge of 0 and 2.77 eV at −1. Counted from the valence-band top, the runs put the level (+1/−1) at 1.08 eV.", "The remaining notes are on the crystal's structure and ground state.", "At its size, the gap in r²SCAN is typically 20 to 40% too narrow, by our tests, and can be under half the real one."], "on_the_method": {"known_error": "This sort of defect wasn't checked systematically, but donors' levels deeper than 0.1 eV were 0.4 eV from measured ones on average, and anion vacancies' 0.6 eV; formation energies were 0.5 eV off for Schottky and Frenkel pairs, nearly all in halides, and a like calculation of neutral oxygen vacancies was 0.8 eV off."}}, "run_times": {"this_property": ["Our DFT code, r²SCAN single point (26 atoms, 20 k-points): 28 s on 4 vCPUs (AMD EPYC).", "Our DFT code, HSE06 single point with band energies (26 atoms, 24 k-points, bands at 5 k-points): 6.0 min on 32 vCPUs (AMD EPYC).", "Our DFT code, HSE06 single point (26 atoms, 24 k-points): 4.1 min on 32 vCPUs (AMD EPYC).", "Our DFT code, r²SCAN single point with band energies (26 atoms, 32 k-points, bands at 4 k-points): 44 s on 4 vCPUs (AMD EPYC).", "Our DFT code, r²SCAN DFPT Γ-point phonons, permittivity and Born charges with their ground state (26 atoms, 40 k-points, 144-point k-mesh for the density and further k-points of its own for the field's response): 18 s on one H100 GPU.", "pydefect, finite-size charge corrections, 15 runs: 2 to 3 s each on 4 vCPUs (Intel Xeon), summing to 31 s.", "Its runs, timed or not, include those on the perfect crystal, and any on an element, but not those behind its hull of competing phases."]}}